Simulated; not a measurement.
{"formula": "Dy2O3", "space_group": "Ia-3", "property": "relaxed structure and ground state", "method": {"name": "vdW-DF2", "program": "VASP 6.6.1", "in_general": "The crystal is relaxed with density functional theory in VASP, a plane-wave PAW code, using vdW-DF2, a nonlocal van der Waals functional, with spin. DFT starts from a learned potential's guess (PET-MAD or PET-OMat) where that lies near the starting structure, and from the starting structure too where the guess goes far. A few collinear magnetic orders are tried wherever a moment survives, and the relaxation keeps the starting symmetry unless such an order lowers it. All this is at 0 K, for perfectly ordered crystals, without zero-point energy, spin–orbit coupling or a Hubbard U. VASP gives the energies, forces and stresses, and our own optimiser moves the atoms and the cell, with the stress corrected for the finite cutoff.", "caveats": ["Holding 4f in the core can leave false steps in formation energy against La and Lu, which keep it in the valence. We haven't measured them in vdW-DF2. A frozen 4f shell overstates the lanthanides' contraction. In our r²SCAN tests against measured cells, insulators' volumes were typically 2% too large with Pr or Nd and 1 to 2% too small with Dy to Tm, against 0.5% too large with Y, La or Lu.", "Our PAW files hold the 4f electrons of Dy in the core, as those of a trivalent ion, so its 4f moments and levels are left out unless a method treats that shell by name."]}, "notes": ["Dy is calculated as trivalent, with its 4f electrons held in the core, so their moment and levels are left out.", "Holding 4f in the core can leave false steps in formation energy against La and Lu, which keep it in the valence. We haven't measured them in vdW-DF2. A frozen 4f shell overstates the lanthanides' contraction. In our r²SCAN tests against measured cells, insulators' volumes were typically 2% too large with Pr or Nd and 1 to 2% too small with Dy to Tm, against 0.5% too large with Y, La or Lu."], "values": {"volume_Å3_per_atom": 15.98, "density_g_per_cm3": 7.75, "formation_energy_eV_per_atom": -3.918, "band_gap_eV": 3.68, "least_direct_gap_eV": 3.7, "magnetic_order_without_4f_moments": "none"}, "structure": {"cell": {"a": 10.852}, "sites": [["Dy", "8a", 0, 0, 0], ["Dy", "24d", 0.2815, 0, 0.25], ["O", "48e", 0.0983, 0.1414, 0.6295]], "relaxed_in": "vdW-DF2", "starting_structure": "a calculated one from the Materials Project", "before_relaxation": {"space_group": "Ia-3", "cell": {"a": 10.665}, "sites": [["Dy", "8a", 0, 0, 0], ["Dy", "24d", 0.2821, 0, 0.25], ["O", "48e", 0.0989, 0.1411, 0.6293]]}}, "notes_on_the_results": {"notes": ["Relaxed Dy₂O₃: space group Ia-3, 40 atoms in the primitive cell, 15.98 Å³ per atom, 7.75 g/cm³", "Neighbours: Dy1 has 6 O at 2.34 Å [DyO₆ octahedron, angles 80 to 100°]. Dy2 has 6 O (2 at 2.29, 2 at 2.32 and 2 at 2.40 Å). O has 4 Dy at 2.29 to 2.40 Å. The shortest Dy–Dy distance is 3.60 Å.", "Formation energy: −3.918 eV per atom, from hcp Dy (space group P6_3/mmc) and O₂ molecules.", "Magnetism: no moments survive from a start with parallel spins. Dy's 4f moment is left out, since its 4f electrons are held in the core.", "Band gap (vdW-DF2): 3.68 eV, indirect, from a point near k = (0.5, 0, 0) to Γ. At their nearest, the two edges' k-points lie 0.29 Å⁻¹ apart. The least direct gap is 3.70 eV, at Γ. Here k is in the reciprocal axes of the conventional cell."]}, "run_times": {"this_calculation": ["The learned potential PET-OMat, first guess at the structure, which DFT may not use (40 atoms): 10 s on 4 vCPUs (Intel Xeon).", "VASP, vdW-DF2 single point, 2 runs (40 atoms): 2.4 min (2×2×2 k-mesh, spin-polarised, light settings) and 2.5 min (32 k-points) on 32 vCPUs (Intel Xeon).", "The learned potential PET-OMat, finite-difference Hessian to precondition DFT's relaxation (40 atoms): 8 s on 4 vCPUs (Intel Xeon).", "VASP, vdW-DF2 relaxation (40 atoms, 2×2×2 k-mesh, 4 steps): 4.5 min on 32 vCPUs (Intel Xeon).", "VASP, vdW-DF2 single point with band energies (40 atoms, 3×3×3 k-mesh, bands at 38 k-points): 7.3 min on 32 vCPUs (Intel Xeon).", "Together these used 8.9 vCPU-hours."]}}